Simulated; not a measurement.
{"formula": "Sr2(CN2)Br2", "space_group": "C2/m", "property": "Bader charges", "method": {"name": "r²SCAN, with Bader's analysis of the density", "program": "our DFT code", "known_error": "In our tests on over 100 crystals, our DFT code's and VASP's mean charges of an element differed by 0.01 e in the median, and by about 0.3 e at most, in perchlorates, where our DFT code's match a calculation with all the electrons."}, "notes": ["A Bader charge is not an oxidation state: in a salt it's usually smaller, and in an alloy it also counts how the atoms share the space.", "Our own script averages the atoms' charges, and gives any maximum of the density on a bond between two like atoms of a non-metal or metalloid to those atoms.", "The remaining notes are on the crystal's structure and ground state.", "The gap in r²SCAN is typically 20 to 30% too narrow, by our tests."], "values": {"mean_charges_e": {"Sr": 1.62, "C": 1.72, "N": -1.67, "Br": -0.8}, "mean_basin_volumes_Å3": {"Sr": 18.9, "C": 6.7, "N": 19.1, "Br": 38.7}}, "structure": {"cell": {"a": 9.942, "b": 4.347, "c": 7.534, "beta": 97.22}, "sites": [["Sr", "4i", 0.3187, 0, 0.2138], ["C", "2a", 0, 0, 0], ["N", "4i", 0.114, 0, 0.9526], ["Br", "4i", 0.3706, 0, 0.6507]], "relaxed_in": "r²SCAN", "starting_structure": "a calculated one, made by putting other elements into a structure from the Materials Project or the Crystallography Open Database and relaxing it with the learned potential PET-OMat"}, "ground_state": {"method": "r²SCAN", "program": "our DFT code", "energy_above_hull_meV_per_atom": 0, "magnetic_order": "none"}, "run_times": {"this_property": ["Our DFT code, r²SCAN single point with Bader charges (7 atoms, 240 k-points): 16 s on 4 vCPUs (Intel Xeon)."]}}